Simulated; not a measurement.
{"formula": "NiCu2Au8", "space_group": "C2/m", "property": "magnetic ground state among collinear orders", "method": {"name": "r²SCAN", "program": "dft", "known_error": "On metals of V to Ni other than oxides and halides in our tests, it told rightly whether a magnet has a net moment or is an antiferromagnet in 82 of 96, made strong magnets' net moments 14% too large on average, and gave moments to 13 of 22 that have no magnetic order. Its competing phases and elements may have used any of our builds. Put on one zero, their energies agreed within 0.13 meV per atom in nine of ten, but about one magnetic run in fifty ended in another state."}, "notes": ["The moments are spins alone, and a site's is that within a sphere whose radius is about 0.4 of its atom's shortest bond.", "The values with spin–orbit coupling rest on a further run, with no atom moved and the spins started along c. All the others leave it out.", "Plain r²SCAN's moments in the antiferromagnetic metals that we tested were about right where the measured ones are large, but 1 to 2 μB too high where those are about 2 μB or less. Plain r²SCAN also gives moments, small or large, to many metals that have no magnetic order."], "caution": "Some of these results are doubtful; see the notes after them.", "structure": {"cell": {"a": 14.101, "b": 4.087, "c": 6.364, "beta": 107.68}, "sites": [["Ni", "2a", 0, 0, 0], ["Cu", "4i", 0.2756, 0, 0.3614], ["Au", "4i", 0.0991, 0, 0.4536], ["Au", "4i", 0.1785, 0, 0.9191], ["Au", "4i", 0.3567, 0, 0.8019], ["Au", "4i", 0.4558, 0, 0.2652]], "relaxed_in": "r²SCAN", "starting_structure": "a calculated one from the Alexandria database"}, "values": {"magnetic_order": "antiferromagnetic", "kind_of_order_is_decided_in_this_method": false, "net_moment_μB_per_formula_unit": 0.0, "site_moments_μB": {"Ni": [0.42, -0.42]}, "with_spin_orbit": {"sizes_of_spin_moments_μB": {"Ni": 0.3}}, "without_it_on_the_same_k_points": {"sizes_of_spin_moments_μB": {"Ni": 0.38}}, "list_of_orders": [{"order": "the ground state's order (spins opposed in all of the Ni–Ni pairs at 4.07 Å and all at 6.35 Å)", "energy_meV_per_magnetic_atom": -6.7}, {"order": "spins opposed in all of the Ni–Ni pairs at 4.07 Å and none at 6.35 Å (0.3 μB on Ni)", "energy_meV_per_magnetic_atom": -0.6}, {"order": "no moments", "energy_meV_per_magnetic_atom": 0}]}, "ground_state": {"method": "r²SCAN", "program": "dft", "energy_above_hull_meV_per_atom": 44}, "notes_on_the_results": {"notes": ["By their coarse meshes of k-points, the list's energies can be several meV off.", "The magnetic order is undecided, since the lowest states are too close to rank with confidence. The values are for one of them. Spins are opposed in all of the Ni–Ni pairs at 4.09 Å. The spins form alternating (1 1 −1) layers, 3.4 Å apart. Only some starts reach its moments, and DFT often gives such a metal moments that the real one lacks, so this one's may not be real.", "This is the lowest state found from nine collinear starts. The list's distances and energies, per Ni, are from rougher runs with fewer k-points, on the structure relaxed from parallel spins. With the two compared states relaxed and with the full k-points, this state lies 2.2 meV per Ni below the state without moments."]}}